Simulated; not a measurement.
{"formula": "Na3ScU2Te6", "space_group": "C2/m", "property": "altermagnetism and spin splitting", "method": {"name": "r²SCAN+rVV10", "program": "dft", "known_error": "Its classing of a given order agreed with a second analysis for all 137 antiferromagnets in our tests, so it is as sure as the calculated order and structure."}, "notes": ["These values belong to the calculated collinear order, which may well not be the real one, and another order would have others.", "The values leave out spin–orbit coupling.", "The remaining notes are on the crystal's structure and ground state.", "A partly filled 5f shell has several states in r²SCAN, and a calculation can end in one that is up to 0.1 eV per atom above the lowest, with another gap and another ranking of the magnetic orders.", "The moments on uranium are the spins alone, without the orbital moment, which opposes the spin and is usually as large or larger. The real moments on uranium, and their order, may be quite different, or they may vanish.", "The ground state's band edges weren't searched for again with spin–orbit coupling, so its gap with that may be too wide. The ground state's two gaps alone don't show whether spin–orbit coupling has inverted the bands.", "With spin–orbit coupling a gap in r²SCAN+rVV10 is usually too narrow, unless the bands are inverted, so it needn't be nearer the real one than the gap without.", "r²SCAN+rVV10 can choose the wrong magnetic order, or give one to a crystal that really has none."], "caution": "The crystal's structure or ground state is in some doubt; see the notes after the results.", "structure": {"cell": {"a": 7.662, "b": 13.274, "c": 7.852, "beta": 109.05}, "sites": [["Na", "2a", 0, 0, 0], ["Na", "4g", 0, 0.3282, 0], ["Sc", "2d", 0, 0.5, 0.5], ["U", "4h", 0, 0.1663, 0.5], ["Te", "4i", 0.2639, 0, 0.736], ["Te", "8j", 0.2367, 0.3422, 0.7365]], "relaxed_in": "r²SCAN+rVV10", "starting_structure": "a calculated one from the Alexandria database"}, "values": {"is_altermagnet": false, "largest_spin_moment_within_a_sphere_μB": 2.75}, "ground_state": {"method": "r²SCAN+rVV10", "program": "dft", "energy_above_hull_meV_per_atom": 10, "magnetic_order": "antiferromagnetic"}, "notes_on_the_results": {"notes": ["In the calculated order, spins are parallel out to 4.41 Å, and opposed in half of the U–U pairs at 4.43 Å. The real crystal's pattern can be another.", "It isn't an altermagnet, since a translation takes one spin's atoms to the other's, which makes the two spins' bands the same at every k-point. None of the orders that were searched is one.", "The remaining notes are on the crystal's structure and ground state.", "In r²SCAN+rVV10, a gap as narrow as this crystal's is often half the real one, or less."]}}